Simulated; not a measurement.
{"material": "amorphous SiO₂/largely crystalline HfO₂ with an oxide layer of 50% Gd and 50% Ho", "family": "dipole layers between amorphous silica and largely crystalline hafnia", "design": {"dopant": "Ho", "codopant": "Gd", "share": 50}, "added_cations_1e14_per_cm2": {"Gd": 3.63, "Ho": 3.63}, "method": "Learned potentials made this structure. NEP89 quenched the two films, and PET-MAD relaxed them, and then, with every mass set to 25 u, melted the middle of the stack at 5000 K, held it at 3200 K for 4.5 ps, cooled it to 1400 K in 9 ps and then to 100 K, and relaxed it. r²SCAN in VASP at 420 eV (PAW, Γ point, dipole correction) then relaxed it for up to 12 steps, towards 0.12 eV/Å. Atoms tagged 0 stayed where the potentials put them, and those tagged 2 moved as one body. A threshold shift is the vacuum step of a blank, which is the same stack with a layer of HfO₂, less this stack's. The learned potential is poor for open 4f shells, so it melted Y in place of Gd, and only the DFT relaxation tells the two apart. There Gd is trivalent, with its 4f electrons held in the core, so their levels are left out of the gap. The learned potential is poor for open 4f shells, so it melted Y in place of Ho, and only the DFT relaxation tells the two apart. There Ho is trivalent, with its 4f electrons held in the core, so their levels are left out of the gap. Our DFT code has no PAW file of Eu, Gd or Yb with 4f in the core, so VASP calculated these cells. The undoped ones are our DFT code's.", "check_against_measurements": "This method missed its check: for six elements, differences between mean shifts were 0.32 V off, where 0.25 was allowed and predicting no change gives 0.44. That supports a large change's direction, and not its size. The other quantities are unchecked. Measured with Gd alone, in other stacks: about −0.35 V from a cap of unknown dose, though +0.11 V without the gate's silicon overlayer (Caraveo-Frescas et al., Applied Physics Letters, 2012). No measured shift was compared for Ho.", "limits": "There is no silicon channel, gate metal or fixed charge, and the layer was put at the interface by hand. The potentials have no explicit long-range electrostatics. PET-MAD's energies favour large dipoles more than r²SCAN's do, so it probably exaggerates differences between layers. The slab's free faces can set its gap. The melt's height is fixed by an assumed volume for each oxide, which the added thickness mostly repeats.", "note": "This is one small glass. Its step scatters from glass to glass by 0.6 to 1.2 V, depending on the layer, so only the mean of many is a prediction. A state's shares are of its weight inside VASP's PAW spheres, and another division would give other shares.", "caution": "Some of these results are doubtful; see the notes after them.", "zero_of_the_shifts": "The blank only adds HfO₂ to HfO₂, which should shift nothing, yet its vacuum step lies 0.26 ± 0.05 V from that of the stack with no layer, for an unknown cause. So the zero of these shifts is unsure by about that much, and those from the blank were mostly more negative than the measured ones.", "threshold_shift_of_all_cells_V": {"mean": -0.358, "standard_error": 0.07, "cells": 127, "mean_from_the_stack_with_no_layer": -0.099}, "r2SCAN": {"vacuum_step_hafnia_less_silica_eV": -0.233, "slab_gap_eV": 4.321, "highest_filled_state_shares": {"Si": 0.01, "O": 0.96, "Hf": 0.0, "Ho": 0.02, "Gd": 0.01}, "lowest_empty_state_shares": {"Si": 0.0, "O": 0.13, "Hf": 0.86, "Ho": 0.01, "Gd": 0.0}, "threshold_shift_V": -0.163, "largest_force_left_eV_per_angstrom": 0.178, "dopants": {"Gd": {"effective_coordination_number": 5.42, "oxygen_bond_angstrom": 2.3, "share_of_its_oxygens_on_Si": 0.47, "share_of_its_oxygens_on_Hf": 0.53}, "Ho": {"effective_coordination_number": 5.16, "oxygen_bond_angstrom": 2.248, "share_of_its_oxygens_on_Si": 0.48, "share_of_its_oxygens_on_Hf": 0.67}}, "Si_O_Si_bridges": 39, "oxygens_on_one_Si": 18, "O_O_bonds": 0}, "structure_from_the_learned_potentials": {"cell_angstrom": [10.5, 10.5, 30.0], "elements": "Si O O Si Si Si Si O O Si Si O Si O O O O O O Si O O Si O O O O Si O Si O Si O O O O O O Si O O O Si O Si O Si Si O Si O Si Si O O Si O O O O O O O Si O Si O O O O O O O O O O Hf O O O O O O Hf Hf O Hf Hf Hf Hf O Hf O O Hf Hf Hf O O O O O O Hf Hf O O O O O O O Hf O O Hf O O O O O Hf O Hf O O O O O O O Hf O Hf O Hf Hf O O O Hf O Hf Hf O Ho O O Ho O O O Ho Ho Gd O O O Gd O O O Gd Gd", "tags": "11100111110010101000110110011010100010101011100001110010100110110111010111121121121111111211121121112122112111212211122121112212122112112111221111111111111111111111", "positions_angstrom": [[9.394, 0.184, 13.186], [3.625, 4.205, 10.861], [4.013, 7.155, 11.184], [3.596, 3.694, 6.774], [5.059, 10.08, 8.594], [8.656, 2.972, 12.456], [2.838, 6.655, 12.156], [10.483, 9.824, 12.369], [10.078, 3.525, 12.974], [2.902, 0.915, 11.295], [6.963, 6.134, 8.361], [6.933, 4.547, 8.652], [0.558, 9.682, 10.865], [4.485, 0.013, 5.383], [1.915, 7.784, 12.957], [4.47, 0.942, 7.898], [4.244, 0.389, 11.993], [0.477, 1.61, 8.041], [4.698, 9.013, 7.446], [1.615, 8.083, 7.233], [2.44, 2.908, 14.544], [10.087, 5.899, 9.565], [4.222, 6.594, 6.727], [8.77, 1.32, 12.231], [8.378, 3.588, 10.923], [10.227, 4.294, 7.383], [6.672, 10.283, 8.76], [5.372, 7.923, 10.624], [1.898, 1.811, 12.164], [5.058, 1.201, 6.38], [7.443, 3.074, 13.521], [3.952, 9.093, 5.982], [10.069, 0.001, 9.876], [4.401, 7.62, 5.446], [2.312, 8.982, 6.024], [0.42, 6.954, 7.16], [0.527, 8.145, 10.371], [8.428, 6.353, 7.659], [3.058, 3.382, 9.566], [5.656, 6.439, 7.469], [2.083, 10.116, 10.745], [4.059, 3.789, 8.321], [4.053, 2.627, 14.355], [3.177, 1.823, 9.934], [7.335, 3.311, 9.69], [4.502, 2.638, 5.93], [7.608, 0.792, 7.861], [0.862, 3.185, 7.858], [8.03, 2.126, 8.733], [0.476, 7.288, 13.624], [9.877, 0.636, 14.687], [0.228, 6.657, 10.837], [9.959, 5.845, 7.899], [2.048, 3.235, 6.758], [9.992, 6.829, 12.326], [10.395, 0.1, 8.295], [6.488, 7.052, 9.719], [1.39, 3.783, 9.285], [3.802, 5.15, 6.125], [4.71, 9.229, 9.907], [3.219, 5.564, 13.275], [8.996, 0.065, 7.432], [5.157, 5.399, 17.419], [5.113, 3.882, 11.608], [0.916, 9.347, 8.034], [7.157, 1.45, 17.525], [5.943, 2.958, 10.513], [6.166, 8.417, 11.956], [6.688, 1.162, 6.545], [1.627, 5.888, 11.259], [2.917, 7.122, 7.642], [10.345, 8.289, 14.742], [3.682, 7.67, 21.094], [8.253, 4.707, 16.918], [9.277, 7.533, 20.793], [6.931, 0.273, 24.617], [8.331, 3.927, 18.76], [6.354, 2.835, 17.283], [8.861, 6.049, 22.976], [9.444, 2.386, 19.88], [4.339, 2.649, 20.305], [10.125, 4.009, 22.235], [2.429, 6.262, 17.606], [9.995, 0.797, 18.717], [9.599, 5.858, 15.89], [4.044, 5.277, 19.799], [2.886, 0.77, 18.792], [5.885, 6.334, 19.906], [0.391, 2.448, 21.302], [5.459, 5.849, 23.486], [1.171, 6.768, 19.894], [5.751, 2.32, 21.71], [4.95, 7.863, 18.786], [3.772, 9.441, 23.444], [5.844, 9.744, 19.542], [0.027, 5.952, 21.549], [7.798, 7.627, 22.27], [4.007, 0.025, 20.488], [9.791, 9.72, 17.227], [9.654, 9.684, 19.83], [6.844, 4.851, 24.46], [3.441, 2.457, 17.825], [0.564, 7.55, 22.74], [5.691, 9.892, 23.426], [2.933, 7.499, 19.226], [6.627, 8.281, 20.699], [7.605, 2.716, 22.527], [6.49, 6.015, 21.773], [7.477, 6.504, 18.734], [2.182, 9.212, 18.519], [2.183, 2.512, 22.361], [6.784, 0.997, 19.05], [2.936, 0.584, 22.189], [6.257, 7.92, 23.596], [8.72, 2.0, 17.592], [8.881, 8.008, 18.688], [9.674, 5.085, 19.619], [6.577, 0.305, 21.809], [4.817, 4.136, 22.463], [6.57, 4.11, 19.708], [3.705, 6.581, 23.988], [3.103, 4.16, 21.324], [10.293, 6.96, 17.566], [8.449, 9.549, 15.674], [8.74, 9.307, 22.888], [10.084, 0.841, 22.331], [1.526, 3.801, 19.973], [9.096, 2.436, 24.566], [8.192, 7.628, 16.171], [2.032, 5.675, 21.954], [4.652, 1.327, 23.013], [0.941, 5.173, 18.494], [7.154, 0.492, 16.25], [8.374, 0.965, 23.447], [4.584, 10.373, 17.84], [10.349, 9.309, 21.726], [8.498, 4.092, 23.661], [7.249, 9.068, 18.146], [1.438, 0.876, 20.33], [5.844, 9.137, 14.977], [2.655, 7.708, 22.744], [1.65, 9.639, 22.492], [4.229, 9.997, 15.912], [4.838, 3.698, 18.432], [0.808, 5.997, 14.599], [1.338, 8.573, 16.527], [4.642, 3.75, 15.336], [4.618, 1.134, 14.678], [0.97, 1.826, 15.707], [5.723, 6.202, 14.924], [4.552, 2.978, 12.844], [0.338, 4.306, 16.805], [6.813, 4.151, 15.307], [5.957, 10.402, 13.093], [1.64, 3.839, 12.617], [5.934, 5.169, 12.052], [8.136, 9.709, 13.62], [8.363, 5.584, 14.387], [3.589, 5.754, 15.514], [3.559, 8.065, 16.013], [1.103, 1.33, 17.802], [2.254, 10.483, 15.804], [6.085, 7.385, 16.809], [6.917, 6.67, 13.195]]}, "structure_after_r2SCAN": {"cell_angstrom": [10.5, 10.5, 30.0], "elements": "Si O O Si Si Si Si O O Si Si O Si O O O O O O Si O O Si O O O O Si O Si O Si O O O O O O Si O O O Si O Si O Si Si O Si O Si Si O O Si O O O O O O O Si O Si O O O O O O O O O O Hf O O O O O O Hf Hf O Hf Hf Hf Hf O Hf O O Hf Hf Hf O O O O O O Hf Hf O O O O O O O Hf O O Hf O O O O O Hf O Hf O O O O O O O Hf O Hf O Hf Hf O O O Hf O Hf Hf O Ho O O Ho O O O Ho Ho Gd O O O Gd O O O Gd Gd", "tags": "11100111110010101000110110011010100010101011100001110010100110110111010111121121121111111211121121112122112111212211122121112212122112112111221111111111111111111111", "positions_angstrom": [[9.387, -0.067, 13.083], [3.665, 4.24, 10.843], [4.094, 7.117, 11.14], [3.596, 3.694, 6.774], [5.059, 10.08, 8.594], [8.605, 2.708, 12.428], [2.914, 6.568, 12.063], [10.576, 9.703, 12.297], [10.052, 3.113, 13.018], [3.002, 0.899, 11.297], [6.963, 6.134, 8.361], [6.933, 4.547, 8.652], [0.669, 9.632, 10.798], [4.485, 0.013, 5.383], [1.99, 7.693, 12.869], [4.47, 0.942, 7.898], [4.412, 0.418, 11.874], [0.477, 1.61, 8.041], [4.698, 9.013, 7.446], [1.615, 8.083, 7.233], [2.492, 2.911, 14.547], [10.081, 5.875, 9.545], [4.222, 6.594, 6.727], [8.598, 1.029, 12.177], [8.41, 3.439, 10.937], [10.227, 4.294, 7.383], [6.672, 10.283, 8.76], [5.414, 7.939, 10.586], [2.023, 1.719, 12.271], [5.058, 1.201, 6.38], [7.351, 2.773, 13.444], [3.952, 9.093, 5.982], [10.125, -0.024, 9.882], [4.401, 7.62, 5.446], [2.312, 8.982, 6.024], [0.42, 6.954, 7.16], [0.663, 8.101, 10.275], [8.428, 6.353, 7.659], [3.069, 3.408, 9.576], [5.656, 6.439, 7.469], [2.177, 10.112, 10.716], [4.059, 3.789, 8.321], [4.092, 2.565, 14.303], [3.158, 1.855, 9.951], [7.336, 3.301, 9.692], [4.502, 2.638, 5.93], [7.608, 0.792, 7.861], [0.862, 3.185, 7.858], [8.03, 2.126, 8.733], [0.562, 7.146, 13.496], [9.867, 0.409, 14.573], [0.3, 6.635, 10.758], [9.959, 5.845, 7.899], [2.048, 3.235, 6.758], [10.034, 6.801, 12.213], [10.395, 0.1, 8.295], [6.53, 7.074, 9.685], [1.39, 3.783, 9.285], [3.802, 5.15, 6.125], [4.682, 9.204, 9.87], [3.279, 5.474, 13.175], [8.996, 0.065, 7.432], [5.281, 5.308, 17.346], [5.153, 3.94, 11.609], [0.916, 9.347, 8.034], [7.247, 1.309, 17.262], [5.944, 2.984, 10.504], [6.232, 8.497, 11.86], [6.688, 1.162, 6.545], [1.677, 5.835, 11.173], [2.917, 7.122, 7.642], [10.476, 8.08, 14.672], [3.8, 7.579, 20.875], [8.317, 4.578, 16.71], [9.404, 7.419, 20.588], [7.049, 0.175, 24.375], [8.443, 3.754, 18.524], [6.488, 2.727, 17.092], [8.979, 5.951, 22.734], [9.575, 2.264, 19.632], [4.472, 2.576, 20.104], [10.243, 3.911, 21.993], [2.482, 6.14, 17.412], [10.1, 0.665, 18.49], [9.632, 5.708, 15.676], [4.14, 5.183, 19.605], [2.98, 0.589, 18.547], [6.008, 6.193, 19.651], [0.516, 2.35, 21.066], [5.576, 5.751, 23.244], [1.251, 6.664, 19.671], [5.868, 2.241, 21.495], [5.052, 7.76, 18.613], [3.889, 9.342, 23.202], [5.936, 9.621, 19.298], [0.147, 5.844, 21.339], [7.915, 7.529, 22.028], [4.145, -0.076, 20.23], [9.924, 9.533, 17.073], [9.77, 9.594, 19.644], [6.961, 4.752, 24.218], [3.584, 2.276, 17.663], [0.681, 7.452, 22.498], [5.809, 9.794, 23.184], [3.049, 7.325, 19.036], [6.818, 8.19, 20.408], [7.723, 2.618, 22.285], [6.594, 5.937, 21.526], [7.587, 6.43, 18.498], [2.294, 9.049, 18.344], [2.301, 2.414, 22.119], [6.865, 0.852, 18.786], [3.053, 0.486, 21.947], [6.374, 7.822, 23.354], [8.828, 1.813, 17.344], [8.994, 7.885, 18.557], [9.729, 4.955, 19.408], [6.694, 0.207, 21.567], [4.935, 4.038, 22.221], [6.7, 3.983, 19.493], [3.822, 6.482, 23.746], [3.214, 4.055, 21.1], [10.317, 6.822, 17.366], [8.536, 9.389, 15.598], [8.858, 9.208, 22.646], [10.202, 0.743, 22.09], [1.618, 3.717, 19.765], [9.214, 2.338, 24.324], [8.206, 7.438, 15.772], [2.15, 5.577, 21.712], [4.769, 1.228, 22.771], [0.974, 5.07, 18.291], [7.206, 0.374, 15.967], [8.491, 0.867, 23.205], [4.677, 10.194, 17.572], [10.47, 9.208, 21.518], [8.615, 3.994, 23.419], [7.422, 8.96, 17.835], [1.588, 0.787, 20.103], [5.826, 9.012, 14.694], [2.772, 7.61, 22.502], [1.768, 9.541, 22.25], [4.258, 9.839, 15.658], [4.961, 3.55, 18.236], [0.825, 5.744, 14.327], [1.432, 8.404, 16.397], [4.731, 3.608, 15.346], [4.617, 1.047, 14.54], [1.017, 1.594, 15.454], [5.77, 6.05, 14.816], [4.583, 3.012, 12.822], [0.369, 4.191, 16.638], [6.866, 4.06, 15.114], [6.12, 10.467, 12.994], [1.574, 3.792, 12.636], [6.024, 5.204, 12.038], [8.221, 9.365, 13.525], [8.432, 5.358, 14.164], [3.622, 5.596, 15.395], [3.592, 7.927, 15.824], [1.198, 1.185, 17.561], [2.283, 10.317, 15.606], [6.143, 7.282, 16.637], [7.019, 6.827, 13.234]]}, "notes_on_the_results": {"known_limit": "Where our DFT code holds a lanthanide's 4f shell in the core, it uses pslibrary's PAW files with an added f projector. That projector was set by agreement with VASP, so a repeat in VASP isn't wholly independent. "}, "run_times": ["melt and quench of 2 cells with the learned potential PET-MAD, 64 runs (164 atoms): 2,110 to 5,670 s each on 4 vCPUs (AMD EPYC, Intel Xeon).", "r²SCAN relaxation in VASP, 128 runs (164 atoms): 1,532 to 10,243 s each on 16 vCPUs (AMD EPYC, Intel Xeon).", "HSE06 single point in VASP, 4 runs (164 atoms): 1,679 to 2,540 s each on 16 vCPUs (AMD EPYC, Intel Xeon)."]}